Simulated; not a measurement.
{"formula": "Al2SbAs", "space_group": "P-4m2", "property": "a dopant's or impurity's charge states, levels and formation energy", "of": {"defect": "Re on Al's site"}, "series": ["Guests on Al's site in Al2SbAs (P-4m2)", "Re on Al's site in different crystals"], "results": {"r²SCAN+rVV10": {"method": {"name": "r²SCAN+rVV10 supercell at one k-point, searched from several starting structures in PBEsol, corrected for its size, and set against HSE06's band edges, with the energies of the states that are stable or nearly so from a larger supercell of 96 atoms at four k-points", "program": "VASP 6.6.1 for the supercells and the alignment of the band edges, and our DFT code for the host's permittivities, gap in HSE06 and competing phases, with our own scripts for the search, the relaxations and the size correction", "known_error": "As it's run here, against 33 measured levels of 4d and 5d metals on a site (21 in Si or Ge), this method was 0.18 eV off on average, or 14% of the gap (35% at worst), and mostly too high, where guessing mid-gap is 26% off. Any that it didn't find in the gap (5) count as at its edge. That passed our mark. The tests of the method as it's run here weren't blind: the calculation, and our rules for which values count, were refined after results on those cases had been seen, though nothing was fitted to them. Formation energies were checked only for 8 interstitial 3d metals in Si, and were 0.43 eV (16%) from measured ones on average, and mostly too low.", "formation_energies": "They are VASP's, all raised by 0.10 eV, which is our DFT code's difference from it on single points at a charge of 0, each with its own elements. That is because VASP's PAW files here are lighter."}, "values": {"host_band_gap_in_HSE06_eV": 1.33, "stable_charges": [2, 1, 0], "transition_levels": [{"charges": "+2/+1", "above_valence_band_eV": 0.14, "below_conduction_band_eV": 1.2}, {"charges": "+1/0", "above_valence_band_eV": 0.55, "below_conduction_band_eV": 0.79}], "formation_energy_with_fermi_level_at_valence_band_top_eV": {"+2": 2.96, "+1": 3.1, "0": 3.65, "-1": 5.06, "-2": 7.03}, "formation_energy_with_fermi_level_in_mid_gap_eV": 3.65, "growth_for_these_energies": {"favours_the_defect": "most", "chemical_potentials_from_elements_at_0_K_eV": {"Re": -0.21, "Al": -0.48}, "in_equilibrium_with": ["the phases into which the crystal would decompose, in its place", "elemental Sb", "solid AlSb from the Materials Project", "solid ReAl from the Materials Project"]}, "unpaired_electrons": {"+2": 2, "+1": null, "0": 0}, "capture_of_a_carrier": {"check_of_the_relaxation_energy": {"method": "r²SCAN+rVV10 in VASP, on its own structures, corrected for each cell's size", "in_the_first_supercell_at_one_k_point_eV": 0.1, "in_96_atoms_with_four_k_points_eV": 0.08}, "charge_before": 1, "captures": "electron", "zero_phonon_line_eV": 0.79, "relaxation_energy_eV": 0.1, "mean_phonon_energy_meV": null, "huang_rhys_factor": null, "classical_barrier_to_nonradiative_capture_eV": null, "emission_peak_if_radiative_eV": 0.69, "emission_width_at_300_K_eV": 0.17}}, "bader_charges": {"method": "Bader's partition of r²SCAN+rVV10's density in our DFT code, on VASP's structures and spins, in units of e. They are usually much smaller than formal charges.", "by_the_cell's_charge": {"+2": {"guest": 0.34, "atom_that_it_replaces": 1.99, "nearest_neighbours": [{"element": "Sb", "count": 2, "mean_charge": -1.1, "in_the_perfect_crystal": -1.91}, {"element": "As", "count": 2, "mean_charge": -1.45, "in_the_perfect_crystal": -2.06}]}, "+1": {"guest": 0.27, "atom_that_it_replaces": 1.99, "nearest_neighbours": [{"element": "Sb", "count": 2, "mean_charge": -1.22, "in_the_perfect_crystal": -1.91}, {"element": "As", "count": 2, "mean_charge": -1.53, "in_the_perfect_crystal": -2.06}]}, "0": {"guest": 0.2, "atom_that_it_replaces": 1.99, "nearest_neighbours": [{"element": "Sb", "count": 2, "mean_charge": -1.33, "in_the_perfect_crystal": -1.91}, {"element": "As", "count": 2, "mean_charge": -1.62, "in_the_perfect_crystal": -2.06}]}}}, "second_code": {"method": "Our DFT code repeated the stable states in r²SCAN+rVV10 as single points on VASP's structures and spins, with its own PAW files and its own energies of the elements. It then searched each for a lower electronic state, with the spin free and the atoms held. The structures, the band edges, any change in a larger supercell and any hydrogen-like estimate are taken from the first calculation, so those aren't checked.", "levels_above_valence_band": {"(+2/+1)": {"VASP_eV": 0.14, "dft_eV": 0.14, "difference_as_percent_of_the_gap": 0.6}, "(+1/0)": {"VASP_eV": 0.55, "dft_eV": 0.56, "difference_as_percent_of_the_gap": 1.4}}, "formation_energy_from_the_elements_in_mid_gap": {"VASP_eV": 3.82, "dft_eV": 3.92, "difference_as_percent": 2.5}, "search_by_charge": {"+2": "It found no state more than 0.05 eV lower.", "+1": "It found no state more than 0.05 eV lower.", "0": "It found no state more than 0.05 eV lower."}}, "g0w0": {"method": "Our DFT code ran G₀W₀ from r²SCAN, without spin–orbit coupling, on the host's own cell, with a k-mesh of 4×4×3, and on the defect's closed shells, with the supercell's 48 sites and one k-point. A closed shell's quasiparticle gives the level with the atoms held, and our own code corrects that for the cell's size, taking its charge as a point. VASP's energy of the relaxation that follows is added where an electron leaves, and subtracted where one arrives. A level that takes several electrons at once is the mean of its steps. These levels weren't converged in the cell's size or checked against measurements, and a d or f level can depend strongly on the functional from which G₀W₀ starts.", "host's_gap_eV": 1.6, "levels": {"(+1/0)": {"r²SCAN+rVV10's_level_as_percent_of_HSE06's_gap": 41, "G₀W₀'s_level_above_its_valence_band_eV": 0.64, "as_percent_of_its_gap": 40, "steps": [{"from_charge": 0, "to_charge": 1, "G₀W₀'s_level_with_the_atoms_held_eV": 0.55, "r²SCAN+rVV10's_relaxation_energy_eV": 0.09}]}}}}, "HSE06": {"method": {"name": "HSE06 supercell at one k-point, with the atoms relaxed from where r²SCAN+rVV10 left them after a search in PBEsol, and also from where the other hybrid did, and corrected for its size, with r²SCAN+rVV10's changes of energy in a larger supercell of 96 atoms at four k-points", "program": "Our DFT code, after the semilocal runs in VASP 6.6.1, with our own scripts for the search, the relaxations and the size correction", "known_error": "As it's run here, against 33 measured levels of 4d and 5d metals on a site (21 in Si or Ge), this method was 0.12 eV off on average, or 10% of the gap (32% at worst), and mostly too high, where guessing mid-gap is 26% off. Any that it didn't find in the gap (6) count as at its edge. That passed our mark. The tests of the method as it's run here weren't blind: the calculation, and our rules for which values count, were refined after results on those cases had been seen, though nothing was fitted to them."}, "values": {"host_band_gap_eV": 1.34, "stable_charges": [1, 0], "transition_levels": [{"charges": "+1/0", "above_valence_band_eV": 0.43, "below_conduction_band_eV": 0.91}], "capture_of_a_carrier": {"check_of_the_relaxation_energy": {"method": "r²SCAN+rVV10 in VASP, on its own structures, corrected for each cell's size", "in_the_first_supercell_at_one_k_point_eV": 0.1, "in_96_atoms_with_four_k_points_eV": 0.08}, "charge_before": 1, "captures": "electron", "zero_phonon_line_eV": 0.91, "relaxation_energy_eV": 0.09, "mean_phonon_energy_meV": null, "huang_rhys_factor": null, "classical_barrier_to_nonradiative_capture_eV": null, "emission_peak_if_radiative_eV": 0.83, "emission_width_at_300_K_eV": 0.16}}}, "DD-RSH-CAM": {"method": {"name": "DD-RSH-CAM supercell at one k-point, with the atoms relaxed from where r²SCAN+rVV10 left them after a search in PBEsol, and corrected for its size, with r²SCAN+rVV10's changes of energy in a larger supercell of 96 atoms at four k-points", "program": "Our DFT code, after the semilocal runs in VASP 6.6.1, with our own scripts for the search, the relaxations and the size correction", "known_error": "As it's run here, against 31 measured levels of 4d and 5d metals on a site (21 in Si or Ge), this method was 0.17 eV off on average, or 13% of the gap (32% at worst), and mostly too high, where guessing mid-gap is 25% off. Any that it didn't find in the gap (6) count as at its edge. That passed our mark. It gave no value for 2 more. The tests of the method as it's run here weren't blind: the calculation, and our rules for which values count, were refined after results on those cases had been seen, though nothing was fitted to them."}, "values": {"host_band_gap_eV": 1.42, "stable_charges": [2, 1, 0, -1], "transition_levels": [{"charges": "+2/+1", "above_valence_band_eV": 0.03, "below_conduction_band_eV": 1.4}, {"charges": "+1/0", "above_valence_band_eV": 0.48, "below_conduction_band_eV": 0.94}, {"charges": "0/-1", "above_valence_band_eV": 1.37, "below_conduction_band_eV": 0.06}]}}}, "agreement": "The functionals r²SCAN+rVV10, HSE06 and DD-RSH-CAM agree that this defect can turn positive (a donor level), but not on whether it can also turn negative (an acceptor level): in r²SCAN+rVV10 it is stable at a charge of +2, +1 and 0; in HSE06 at +1 and 0; in DD-RSH-CAM at +2, +1, 0 and −1. A level counts here however deep it is, and needn't dope the crystal. Of the levels that can be compared, (+1/0) differs most: r²SCAN+rVV10, HSE06 and DD-RSH-CAM put it 41%, 32% and 34% of the way up their gaps, and differ by 9% of the gap. These results aren't independent: the hybrids start from r²SCAN+rVV10's structures and spins, or from each other's, and try no other charge, and r²SCAN+rVV10 takes HSE06's band edges. At a charge of +1 their spins differ, with a net moment of 1 μB in r²SCAN+rVV10, 1 μB in HSE06 and 3 μB in DD-RSH-CAM.", "formation_energy_from_the_elements_in_mid_gap": {"about": "The guest comes from its element at 0 K, and any atom that it replaces returns to its own, so no compound limits their chemical potentials. The Fermi level is in the middle of HSE06's gap, and each method has its own lowest charge there. The elements have r²SCAN's structures and magnetic orders in each method, but for weak moments and moves worth under 0.05 eV, and any change that r²SCAN found in a larger supercell is added in each. Unless it's noted otherwise, the r²SCAN and rev-vdW-DF2 values are VASP's, shifted by our DFT code's difference from it on single points in r²SCAN. The HSE06 value comes from the same code and supercells as its levels, with no dispersion forces. The rev-vdW-DF2 value comes from single points in VASP on r²SCAN's structures and spins, at each charge within 0.5 eV of the lowest in r²SCAN. HSE06's and rev-vdW-DF2's formation energies haven't been checked against measurements. HSE06's value rests on elemental Re, and a hybrid is poorly suited to a metal with partly filled d bands.", "r²SCAN+rVV10": {"program": "VASP, shifted towards our DFT code", "charge": 0, "energy_eV": 3.92}, "HSE06": {"program": "our DFT code", "charge": 0, "energy_eV": 3.81, "by_charge_with_fermi_level_at_valence_band_top_eV": {"+1": 3.38, "0": 3.81}}, "rev-vdW-DF2": {"program": "VASP, shifted towards our DFT code", "charge": 0, "energy_eV": 3.9}, "agreement": {"on_the_sign": "they agree", "spread_eV": 0.11, "spread_as_percent_of_the_mean_size": 3}}, "explaining_quantities": {"about": "These are for the first supercell, and the charges that came out stable, except those whose energy is only an estimate. Each functional relaxes from the last one's structure, and stops once it's predicted to gain under 8 meV more (16 in r²SCAN, after its first step), so distances may be a few hundredths of an Å off its own minimum, or still the last one's. One k-point can split bonds that should be equal, by as much as 6% for a soft centre in a narrow gap, and so a splitting of that size doesn't show a real distortion. A guest's move off its site may be false too. Orbitals are Kohn–Sham ones at the supercell's one k-point, which misses the band edges, and count from that functional's own valence-band top with no correction for the cell's charge, so they aren't transition levels. The nearest atoms needn't all be bonded.", "host_band_edges_on_r²SCAN+rVV10's_structure_with_the_mean_potentials_aligned": {"r²SCAN+rVV10": {"valence_band_top_eV": 0.0, "conduction_band_bottom_eV": 1.02}, "HSE06": {"valence_band_top_eV": -0.25, "conduction_band_bottom_eV": 1.08}}, "host_static_permittivity_in_r²SCAN_principal_values": [11.1, 11.1, 11.2], "r²SCAN+rVV10": {"moments_and_shares": "within VASP's atomic spheres", "nearest_atoms_of_the_replaced_atom_Å": {"As": [2.49, 2.5], "Sb": [2.63, 2.63]}, "by_charge": {"+2": {"nearest_atoms_Å": {"As": [2.44, 2.45], "Sb": [2.6, 2.6]}, "guest_off_its_site_Å": 0.1, "largest_move_of_a_host_atom_Å": 0.09, "the_cell's_moment_μB": 2, "moment_on_the_guest_μB": 1.61, "highest_filled_orbital": {"eV": -0.36, "percent_on_the_guest": 5}, "lowest_empty_orbital": {"eV": 0.29, "percent_on_the_guest": 77}}, "+1": {"is_settled": false, "nearest_atoms_Å": {"As": [2.43, 2.44], "Sb": [2.59, 2.59]}, "guest_off_its_site_Å": 0.13, "largest_move_of_a_host_atom_Å": 0.12, "the_cell's_moment_μB": 1, "moment_on_the_guest_μB": 0.83, "highest_filled_orbital": {"eV": 0.06, "percent_on_the_guest": 74}, "lowest_empty_orbital": {"eV": 0.55, "percent_on_the_guest": 77}}, "0": {"nearest_atoms_Å": {"As": [2.44, 2.44], "Sb": [2.58, 2.58]}, "guest_off_its_site_Å": 0.05, "largest_move_of_a_host_atom_Å": 0.08, "the_cell's_moment_μB": 0, "highest_filled_orbital": {"eV": 0.34, "percent_on_the_guest": 76}, "lowest_empty_orbital": {"eV": 1.2, "percent_on_the_guest": 59}}}}, "HSE06": {"moments_and_shares": "Hirshfeld's and Voronoi's, in our DFT code", "nearest_atoms_of_the_replaced_atom_Å": {"As": [2.5, 2.5], "Sb": [2.62, 2.62]}, "by_charge": {"+1": {"nearest_atoms_Å": {"As": [2.42, 2.43], "Sb": [2.58, 2.58]}, "guest_off_its_site_Å": 0.13, "largest_move_of_a_host_atom_Å": 0.13, "the_cell's_moment_μB": 1, "moment_on_the_guest_μB": 0.83, "highest_filled_orbital": {"eV": -0.17, "percent_on_the_guest": 43}, "lowest_empty_orbital": {"eV": 1.04, "percent_on_the_guest": 55}}, "0": {"nearest_atoms_Å": {"As": [2.42, 2.43], "Sb": [2.57, 2.57]}, "guest_off_its_site_Å": 0.08, "largest_move_of_a_host_atom_Å": 0.1, "the_cell's_moment_μB": 0, "highest_filled_orbital": {"eV": 0.13, "percent_on_the_guest": 47}, "lowest_empty_orbital": {"eV": 1.57, "percent_on_the_guest": 34}}}}, "DD-RSH-CAM": {"moments_and_shares": "Hirshfeld's and Voronoi's, in our DFT code", "nearest_atoms_of_the_replaced_atom_Å": {"As": [2.5, 2.5], "Sb": [2.62, 2.62]}, "by_charge": {"+2": {"nearest_atoms_Å": {"As": [2.43, 2.43], "Sb": [2.6, 2.6]}, "guest_off_its_site_Å": 0.13, "largest_move_of_a_host_atom_Å": 0.11, "the_cell's_moment_μB": 2, "moment_on_the_guest_μB": 1.85, "highest_filled_orbital": {"eV": -0.4, "percent_on_the_guest": 1}, "lowest_empty_orbital": {"eV": 0.74, "percent_on_the_guest": 27}}, "+1": {"nearest_atoms_Å": {"As": [2.47, 2.47], "Sb": [2.65, 2.65]}, "guest_off_its_site_Å": 0.24, "largest_move_of_a_host_atom_Å": 0.17, "the_cell's_moment_μB": 3, "moment_on_the_guest_μB": 2.47, "highest_filled_orbital": {"eV": -0.09, "percent_on_the_guest": 15}, "lowest_empty_orbital": {"eV": 1.13, "percent_on_the_guest": 31}}, "0": {"nearest_atoms_Å": {"As": [2.42, 2.42], "Sb": [2.56, 2.57]}, "guest_off_its_site_Å": 0.07, "largest_move_of_a_host_atom_Å": 0.1, "the_cell's_moment_μB": 0, "highest_filled_orbital": {"eV": -0.01, "percent_on_the_guest": 42}, "lowest_empty_orbital": {"eV": 1.68, "percent_on_the_guest": 31}}, "-1": {"nearest_atoms_Å": {"As": [2.43, 2.44], "Sb": [2.57, 2.56]}, "guest_off_its_site_Å": 0.18, "largest_move_of_a_host_atom_Å": 0.18, "the_cell's_moment_μB": 1, "moment_on_the_guest_μB": 0.64, "highest_filled_orbital": {"eV": 0.73, "percent_on_the_guest": 34}, "lowest_empty_orbital": {"eV": 1.85, "percent_on_the_guest": 14}}}}}, "structure": {"host": {"relaxed_in": "r²SCAN+rVV10", "relaxed_by": "our DFT code", "cell": {"a": 4.179, "c": 5.918}, "sites": [["Al", "2g", 0, 0.5, 0.2691], ["Sb", "1a", 0, 0, 0], ["As", "1c", 0.5, 0.5, 0.5]], "starting_structure": "an ordered model of a disordered alloy, made by putting other elements into a structure from the Materials Project or the Crystallography Open Database and relaxing it with the learned potential PET-OMat"}, "defect_in_r²SCAN+rVV10": {"supercell_vectors_Å": [[-4.179, -8.358, -5.918], [4.179, -8.358, 5.918], [-8.358, 4.179, 5.918]], "the_16_nearest_atoms_from_the_guest_by_charge_Å": {"+2": [["As", -2.1, 0.0, 1.24], ["As", 2.1, -0.01, 1.26], ["Sb", 0.0, -2.03, -1.62], ["Sb", 0.01, 2.03, -1.63], ["Al", -2.09, 2.13, 2.63], ["Al", 2.06, 2.14, 2.65], ["Al", 2.06, -2.14, 2.65], ["Al", -2.09, -2.15, 2.63], ["Al", -0.01, 4.2, -0.02], ["Al", -0.01, -4.21, -0.03], ["Al", 4.23, -0.01, -0.15], ["Al", -4.26, 0.01, -0.14], ["Al", -2.14, 2.06, -3.3], ["Al", -2.15, -2.06, -3.3], ["Al", 2.13, 2.07, -3.32], ["Al", 2.12, -2.06, -3.33]], "+1, not settled": [["As", -2.11, -0.01, 1.22], ["As", 2.1, -0.01, 1.24], ["Sb", 0.01, -2.02, -1.63], ["Sb", 0.01, 2.02, -1.63], ["Al", -2.09, 2.12, 2.6], ["Al", 2.07, 2.13, 2.62], ["Al", 2.07, -2.13, 2.62], ["Al", -2.09, -2.14, 2.6], ["Al", -0.01, 4.18, -0.08], ["Al", 0.0, -4.19, -0.09], ["Al", 4.22, 0.0, -0.16], ["Al", -4.24, 0.01, -0.15], ["Al", -2.1, 2.06, -3.31], ["Al", -2.1, -2.06, -3.31], ["Al", 2.09, 2.07, -3.33], ["Al", 2.09, -2.06, -3.34]], "0": [["As", -2.06, 0.0, 1.3], ["As", 2.06, -0.01, 1.31], ["Sb", 0.01, -2.04, -1.58], ["Sb", 0.01, 2.04, -1.58], ["Al", -2.09, -2.11, 2.66], ["Al", -2.09, 2.1, 2.67], ["Al", 2.08, -2.11, 2.68], ["Al", 2.08, 2.1, 2.69], ["Al", 0.0, 4.18, -0.02], ["Al", 0.01, -4.18, -0.02], ["Al", 4.18, 0.0, -0.05], ["Al", -4.2, 0.01, -0.06], ["Al", -2.09, 2.07, -3.23], ["Al", -2.09, -2.08, -3.23], ["Al", 2.09, -2.08, -3.24], ["Al", 2.09, 2.08, -3.24]]}}}, "notes": {"on all the methods": ["Charges from +4 to −2 were calculated, in a supercell of 48 atoms whose images lie 11.1 Å apart. There, at one mean-value k-point, away from Γ, VASP relaxed 58 defect structures with PBEsol, and then, with r²SCAN+rVV10, the best at each charge that the defect held. A relaxation stops, often at its first step in the second functional, once it is predicted to gain under 4 meV more in the first or 8 meV in the second (16 after its first step), and that gain is counted. One that runs out of steps may have up to 50 meV left. The size correction (after Kumagai and Oba) uses a static permittivity of 11.1 to 11.2 by axis. Of the structures in PBEsol, 24 began from random distortions, at charges of +2, +1, 0 and −1. Where PBEsol left other forms near the best there, the lowest few were relaxed in r²SCAN+rVV10 too. That stage found no clearly lower state that is counted.", "Only the nearest neighbours are listed, so longer bonds may be left out.", "Every value leaves out spin–orbit coupling, which in r²SCAN+rVV10 narrows the host's gap by 0.17 eV (17%). It is strong in the 5d shell of Re, so any level or spin that involves that shell is less sure.", "The host was relaxed with its symmetry kept. On a coarser k-mesh that both codes took, VASP's gap with the supercell's PAW files differs from our DFT code's in HSE06 by +0.025 eV (+1.9%), and in DD-RSH-CAM by +0.101 eV (+7.2%). The conduction-band bottom is set by our DFT code's gap, so depths below it from VASP's cells would change by as much against VASP's own.", "DD-RSH-CAM's share of exact exchange comes from the electronic permittivity in r²SCAN, and wasn't made self-consistent. Fitted to the screening in the random-phase approximation on r²SCAN's bands, its inverse range is 1.17 Å⁻¹.", "The search can still miss a lower structure. In 91 settled defects of a random sample, twelve further random starting structures at each charge that they held lowered the least energy at some Fermi level by over 0.1 eV in 11, in r²SCAN's first supercell. The median of those falls was 0.4 eV (17% of the gap), and the largest 1.9 eV. Counting unstable charges too, 27 of 424 states fell by over 0.1 eV. This record's values include no such further random structures.", "To scale any error here, 0.1 eV is 7.5% of this crystal's gap in HSE06. The tests and other runs of ours that the methods' notes cite mostly used earlier builds of the programs."], "on r²SCAN+rVV10": ["Aligned by the mean electrostatic potential, HSE06's valence-band top lies 0.25 eV below r²SCAN+rVV10's, and its conduction-band bottom 0.06 eV above r²SCAN+rVV10's, whose gap is 1.02 eV with the supercell's settings. Unless it is said below, a deep level stays put while those edges move, so its depth changes by that edge's shift.", "With r²SCAN+rVV10, VASP also relaxed the states that are stable or nearly so in a larger supercell, of 96 atoms whose images lie 14.5 Å apart, and corrected them likewise. That changed their energies by −0.04 eV at +2, +0.07 eV at +1, +0.07 eV at 0 and +0.07 eV at −1. In that cell they and the perfect crystal were last relaxed with four k-points in place of one, which by itself changed their energies by up to 0.08 eV. The results include those changes, while the structures and the relaxation that follows a capture are the first cell's. Any other charge takes the change of the nearest one that was repeated. Counting from the valence-band top, the first cell alone gave (+2/+1) at 0.03 eV; (+1/0) at 0.54 eV. A still larger cell might move (+2/+1) by up to as much again, either way.", "No negative state was found to be stable in the gap (though the crossing (0/−1) lies only 0.09 eV inside the conduction band).", "At a charge of +2, with two unpaired electrons and 86% of the atoms' spin on one Re, it has 2 As at 2.44 Å and 2 Sb at 2.60 Å, where Al had 2 As at 2.50 Å and 2 Sb at 2.63 Å. At a charge of +1, with one unpaired electron and 86% of the atoms' spin on one Re, it has 2 As at 2.44 Å and 2 Sb at 2.59 Å, where Al had 2 As at 2.50 Å and 2 Sb at 2.63 Å. At a charge of 0, it has 2 As at 2.44 Å and 2 Sb at 2.58 Å, where Al had 2 As at 2.50 Å and 2 Sb at 2.63 Å.", "These energies put the crystal 37 meV per atom above its competing phases of other formulas, so it is taken as level with them, which narrows the chemical potentials' range or fixes them.", "At a charge of +1 the defect can capture an electron from the conduction-band bottom, which frees 0.79 eV. The atoms then move, by 1.5 amu^½ Å in mass-weighted distance, and give 0.10 eV to phonons, so the emission peaks at 0.69 eV. Of that relaxation, 0.03 eV is the correction for the cell's size, mostly for the ions' polarisation beyond it. The motion and its forces are only those within the cell. They relax too little within the cell for the phonons' energy to be told from noise, but by a classical estimate the band is 0.17 eV wide at half its height at 300 K. As it came, that energy is 32 meV, for a Huang–Rhys factor of 3.1, which is only for information. The two states' parabolas cross 1.2 eV up, which is the classical barrier to capture without light. Any error in HSE06's gap passes into these energies. This isn't the light of a transition within Re's own d or f shells, which wasn't calculated. With so little relaxation the barrier can't be told from noise either. In our tests of an earlier version of this method in GaN, emission peaks were 0.15 to 0.9 eV too low, or 4 to 26% of its gap.", "Where Re has a partly filled d or f shell, its levels are less sure, since r²SCAN misplaces such a shell. The spin isn't settled, since in the first supercell, with three unpaired electrons the charge of +1 lies only about 0.14 eV higher than with one. That near the valence-band top, and at so high a charge, (+2/+1) may not lie in the gap at all, given the error of the correction for the cell's size.", "These numbers aren't settled, and are only for information. With the Fermi level at the valence-band top, the formation energy came out at 4.66 eV at a charge of +4.", "The level (+2/+1) lies inside r²SCAN's own valence band, and would leave the gap if it moved with that edge to HSE06's.", "The chemical potentials rest on energies at 0 K in r²SCAN+rVV10, by our DFT code, of the elements, the host and any competing phases, each relaxed within its symmetry and searched for lower magnetic states in small cells. Those phases were picked from lists of known and predicted crystals by earlier calculations and learned potentials' estimates, so one may have been missed. Unmeasured cells that seem to be only the host with a little of the guest weren't counted."], "on HSE06": ["Our DFT code then relaxed the perfect cell and eleven of the defect's structures in HSE06, on the same lattice but without dispersion forces. The perfect cell's atoms moved by up to 0.01 Å, which gained 0.01 eV, and the defect's structures were given the same moves beforehand. The valence-band top and the gap of 1.34 eV are HSE06's by our DFT code for the crystal's own cell, whose atoms were relaxed likewise, but on a k-mesh and with its symmetry kept. That widened the gap by 0.01 eV.", "At each structure's end our DFT code searched for a lower electronic state, with the net spin free. The atoms were held in that search, so it can miss a state that is lower only once they have moved. At a charge of +4 it found a state 0.22 eV lower, with a net moment of 2.0 μB, which isn't counted, since a carrier is in a band or a wide orbital there, which gains too much by exchange with itself in so small a cell.", "At a charge of +1 the defect was also relaxed from the structure and spin that it has in DD-RSH-CAM, which gave no clearly lower state that it holds tightly.", "With r²SCAN+rVV10, VASP also relaxed the states that are stable or nearly so in a larger supercell, of 96 atoms whose images lie 14.5 Å apart, and corrected them likewise. That changed their energies by −0.04 eV at +2, +0.07 eV at +1, +0.07 eV at 0 and +0.07 eV at −1. In that cell they and the perfect crystal were last relaxed with four k-points in place of one, which by itself changed their energies by up to 0.08 eV. HSE06 wasn't run in that cell, and its energies at those charges are given the same changes. A still larger cell might move a level by up to as much again, either way. Any other charge takes the change of the nearest one that was repeated.", "As the Fermi level rises through the gap, the defect's charge goes from +1 to 0. (+1/0) lies 0.43 eV above the valence-band top and 0.91 eV below the conduction-band bottom. No negative state was found to be stable in the gap (though the crossing (0/−1) lies only 0.02 eV inside the conduction band).", "Counting from the valence-band top, the study from r²SCAN+rVV10's energies, in HSE06's gap of 1.33 eV on r²SCAN's structure, has (+2/+1) at 0.14 eV; (+1/0) at 0.55 eV.", "At a charge of +1, with one unpaired electron and 81% of the atoms' spin on one Re, it has 2 As at 2.42 Å and 2 Sb at 2.58 Å, where Al had 2 As at 2.50 Å and 2 Sb at 2.62 Å. At a charge of 0, it has 2 As at 2.42 Å and 2 Sb at 2.57 Å, where Al had 2 As at 2.50 Å and 2 Sb at 2.62 Å.", "The defect's own relaxation in HSE06 gained 0.02 eV at +4, 0.01 eV at +2, 0.01 eV at +1, 0.01 eV at 0, 0.01 eV at −1 and 0.01 eV at −2.", "At a charge of +1 the defect can capture an electron from the conduction-band bottom, which frees 0.91 eV. The atoms then move, by 1.1 amu^½ Å in mass-weighted distance, and give 0.09 eV to phonons, so the emission peaks at 0.83 eV. Of that relaxation, 0.03 eV is the correction for the cell's size, mostly for the ions' polarisation beyond it. The motion and its forces are only those within the cell. They relax too little within the cell for the phonons' energy to be told from noise, but by a classical estimate the band is 0.16 eV wide at half its height at 300 K. As it came, that energy is 34 meV, for a Huang–Rhys factor of 2.6, which is only for information. The two states' parabolas cross 1.9 eV up, which is the classical barrier to capture without light. Any error in HSE06's gap passes into these energies. This isn't the light of a transition within Re's own d or f shells, which wasn't calculated. With so little relaxation the barrier can't be told from noise either. This hybrid's light, as it's calculated here, wasn't checked against measurement.", "Where Re has a partly filled d or f shell, its levels are less sure, since its starting structures and spins come from semilocal functionals, and a hybrid too can misplace such a shell."], "on DD-RSH-CAM": ["Our DFT code then relaxed the perfect cell and ten of the defect's structures in DD-RSH-CAM, on the same lattice but without dispersion forces. The perfect cell's atoms moved by up to 0.01 Å, which gained 0.00 eV, and the defect's structures were given the same moves beforehand. The valence-band top and the gap of 1.42 eV are DD-RSH-CAM's by our DFT code for the crystal's own cell, whose atoms were relaxed likewise, but on a k-mesh and with its symmetry kept. That widened the gap by 0.01 eV. DD-RSH-CAM's share of exact exchange falls from 100% at short range to 11% at long range, which is the inverse of the crystal's electronic permittivity, and is half way between at 0.4 Å.", "At each structure's end our DFT code searched for a lower electronic state, with the net spin free. The atoms were held in that search, so it can miss a state that is lower only once they have moved. At a charge of +4 it found a state 0.50 eV lower, with a net moment of 2.0 μB, which isn't counted, since a carrier is in a band or a wide orbital there, which gains too much by exchange with itself in so small a cell.", "With r²SCAN+rVV10, VASP also relaxed the states that are stable or nearly so in a larger supercell, of 96 atoms whose images lie 14.5 Å apart, and corrected them likewise. That changed their energies by −0.04 eV at +2, +0.07 eV at +1, +0.07 eV at 0 and +0.07 eV at −1. In that cell they and the perfect crystal were last relaxed with four k-points in place of one, which by itself changed their energies by up to 0.08 eV. DD-RSH-CAM wasn't run in that cell, and its energies at those charges are given the same changes. A still larger cell might move a level by up to as much again, either way. Any other charge takes the change of the nearest one that was repeated.", "As the Fermi level rises through the gap, the defect's charge goes from +2 to +1, then 0, then −1. (+2/+1) lies 0.03 eV above the valence-band top and 1.40 eV below the conduction-band bottom. (+1/0) lies 0.48 eV above the valence-band top and 0.94 eV below the conduction-band bottom. (0/−1) lies 1.37 eV above the valence-band top and 0.06 eV below the conduction-band bottom.", "Counting from the valence-band top, the study from r²SCAN+rVV10's energies, in HSE06's gap of 1.3 eV, has (+2/+1) at 0.14 eV; (+1/0) at 0.55 eV. That puts (+2/+1) 1.20 eV and (+1/0) 0.79 eV below HSE06's conduction-band bottom.", "At a charge of +2, with two unpaired electrons and 87% of the atoms' spin on one Re, it has 2 As at 2.43 Å and 2 Sb at 2.60 Å, where Al had 2 As at 2.50 Å and 2 Sb at 2.62 Å. At a charge of +1, with three unpaired electrons and 81% of the atoms' spin on one Re, it has 2 As at 2.47 Å and 2 Sb at 2.65 Å, where Al had 2 As at 2.50 Å and 2 Sb at 2.62 Å. At a charge of 0, it has 2 As at 2.42 Å and 2 Sb at 2.56 Å, where Al had 2 As at 2.50 Å and 2 Sb at 2.62 Å. At a charge of −1, with one unpaired electron and 62% of the atoms' spin on one Re, it has 2 As at 2.44 Å and 2 Sb at 2.56 Å, where Al had 2 As at 2.50 Å and 2 Sb at 2.62 Å.", "The defect's own relaxation in DD-RSH-CAM gained 0.03 eV at +4, 0.01 eV at +2, 0.01 eV at +1, 0.01 eV at 0, 0.01 eV at −1 and 0.01 eV at −2.", "Where Re has a partly filled d or f shell, its levels are less sure, since its starting structures and spins come from semilocal functionals, and a hybrid too can misplace such a shell. That near the valence-band top, and at so high a charge, (+2/+1) may not lie in the gap at all, given the error of the correction for the cell's size.", "The level (0/−1) lies so near the conduction-band bottom that the charge −1 may not be stable."]}, "run_times": ["HSE06 single point, with a search for lower states, in our DFT code, 2 runs (48 atoms): 92 to 367 s each on 8 vCPUs (AMD EPYC, Intel Xeon).", "HSE06 relaxation, with a search for lower states, in our DFT code, 12 runs (48 atoms): 83 to 1,466 s each on 8 vCPUs (AMD EPYC, Intel Xeon).", "HSE06 band edges of the host in our DFT code, 2 runs (4 atoms): 7 to 8 s each on 16 vCPUs (AMD EPYC).", "HSE06 relaxation of the host's own cell in our DFT code (4 atoms): 9 s on 8 vCPUs (AMD EPYC).", "DD-RSH-CAM single point, with a search for lower states, in our DFT code (48 atoms): 157 s on 8 vCPUs (AMD EPYC).", "DD-RSH-CAM relaxation, with a search for lower states, in our DFT code, 11 runs (48 atoms): 157 to 2,112 s each on 8 vCPUs (AMD EPYC, Intel Xeon).", "DD-RSH-CAM band edges of the host in our DFT code, 2 runs (4 atoms): 8 to 14 s each on 16 vCPUs (AMD EPYC, Intel Xeon).", "DD-RSH-CAM relaxation of the host's own cell in our DFT code (4 atoms): 16 s on 8 vCPUs (Intel Xeon).", "HSE06 single point of a reference in our DFT code, 2 runs (1 to 2 atoms): 9 to 20 s each on 8 vCPUs (AMD EPYC).", "r²SCAN+rVV10 single point, with a search for lower states, in our DFT code, 4 runs (48 atoms): 54 to 165 s each on 8 vCPUs (AMD EPYC, Intel Xeon).", "r²SCAN+rVV10 single point of a reference in our DFT code, 2 runs (1 to 2 atoms): 4 to 6 s each on 8 vCPUs (AMD EPYC).", "G₀W₀ of the host in our DFT code (4 atoms): 16 s on 16 vCPUs (AMD EPYC).", "G₀W₀ of a doped supercell in our DFT code (48 atoms): 67 s on 16 vCPUs (AMD EPYC)."]}